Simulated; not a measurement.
{"formula": "TaSe2", "space_group": "P-1", "property": "band gap", "method": {"name": "HSE06, without phonons or spin–orbit coupling", "program": "dft", "known_error": "In our tests HSE06 left no gap in two magnets that are measured to have one of about 1 eV or more."}, "notes": ["The calculation keeps the crystal's symmetry, so it could miss a gap that needs orbitals or charges to order, or atoms to pair.", "Spin–orbit coupling, which is left out, can open a gap in a partly filled 4d or 5d shell.", "An atomic sphere holds only a third to three quarters of a 4d or 5d ion's spin.", "The remaining notes are on the crystal's structure and ground state.", "A crystal with this formula and space group has been made, but this one began from another, predicted structure, and needn't have the same arrangement of atoms."], "caution": "The crystal's structure or ground state is in some doubt; see the notes after the results.", "structure": {"cell": {"a": 6.047, "b": 7.214, "c": 8.7, "alpha": 109.43, "beta": 109.73, "gamma": 90.72}, "sites": [["Ta", "1a", 0, 0, 0], ["Ta", "2i", 0.1831, 0.3688, 0.3691], ["Ta", "2i", 0.4103, 0.8188, 0.8184], ["Se", "2i", 0.0913, 0.7425, 0.5015], ["Se", "2i", 0.1269, 0.6441, 0.9135], ["Se", "2i", 0.2758, 0.1622, 0.8907], ["Se", "2i", 0.3208, 0.0337, 0.3038], ["Se", "2i", 0.4928, 0.5444, 0.3055]], "relaxed_in": "r²SCAN+rVV10", "starting_structure": "a calculated one from the Alexandria database"}, "values": {"band_gap_eV": 0.0, "sizes_of_the_largest_moments_within_atomic_spheres_μB": {"Ta": 0.17}}, "measured": ["Measured on TaSe2 (2H, P63/mmc): band gap 0 eV (a metal, no gap).", "Measured on Se2Ta (phase not stated): band gap 0 eV (a metal, no gap)."], "ground_state": {"method": "r²SCAN+rVV10", "program": "dft", "energy_above_hull_meV_per_atom": 21, "band_gap_eV": 0.0, "band_gap_with_spin_orbit_eV": 0.0, "magnetic_order": "ferromagnetic", "kind_of_order_is_decided_in_this_method": false}, "notes_on_the_results": {"notes": ["Neither spin has a gap at the Fermi level in HSE06.", "The remaining notes are on the crystal's structure and ground state.", "The crystal lies 21 meV per atom above another structure of this formula, a measured one (COD 2310532) in space group P6_3/mmc.", "The magnetic order is undecided, since the lowest states are too close to rank with confidence. DFT often gives a metal weak moments that the real one lacks, so this one's may not be real."]}, "run_times": {"this_property": ["HSE06 single point with band energies, 2 runs (15 atoms, 48 k-points, bands at 11 k-points, spin-polarised): 2.3 to 3.9 min each on 32 vCPUs (Intel Xeon).", "PBEsol+U single point, 5 runs (15 atoms, 8 k-points, spin-polarised): 21 to 34 s each on 4 vCPUs (Intel Xeon), summing to 2.2 min.", "PBEsol+U search for the lowest filling of the orbitals (15 atoms, 8 k-points, spin-polarised, light settings): 4.1 min on 4 vCPUs (Intel Xeon).", "Together these used 3.7 vCPU-hours."]}}